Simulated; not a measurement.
{"formula": "TlGaSe2", "space_group": "C2/c", "property": "the gap in a hybrid made for molecules, with unscreened exchange at long range", "method": {"name": "a long-range corrected hybrid, starting from the crystal as relaxed in r²SCAN+rVV10", "program": "dft", "settings": {"hybrid": "CAM-B3LYP"}, "run_in": "CAM-B3LYP", "as_run": ["The DFT code calculated the crystal as relaxed in r²SCAN+rVV10, with no atom moved, in CAM-B3LYP, which has 19% exact exchange at short range and 65% at long range, with parameters fitted to molecules."], "in_general": "CAM-B3LYP (Yanai et al., 2004) and LC-ωPBE (Vydrov and Scuseria, 2006) lack a crystal's screening. Spin–orbit coupling and zero-point motion are left out. Allowing for those, in our tests CAM-B3LYP's gaps were 1 to 3 eV too wide in semiconductors and main-group oxides, and LC-ωPBE's 4 to 5, reaching 5 and 7 with partly filled d shells. CAM-B3LYP was within about 1 eV in alkali halides and alkaline-earth fluorides. The DFT code gives the levels and the moments. Our own scripts find the band edges, taking levels between the k-mesh's points from a like hybrid of shorter range.", "caveats": ["Spin–orbit coupling, which is left out, may narrow this gap. In our tests on 202 insulators with thallium, pooled over methods from PBE and r²SCAN to hybrids and G₀W₀, it took 0.15 eV off the gap in the median, and up to 1.0."]}, "notes": ["The DFT code calculated the crystal as relaxed in r²SCAN+rVV10, with no atom moved, in CAM-B3LYP, which has 19% exact exchange at short range and 65% at long range, with parameters fitted to molecules."], "structure": {"cell": {"a": 10.753, "b": 10.746, "c": 15.628, "beta": 100.84}, "sites": [["Tl", "8f", 0.0471, 0.2002, 0.391], ["Tl", "8f", 0.2165, 0.4426, 0.119], ["Ga", "8f", 0.0999, 0.1839, 0.6622], ["Ga", "8f", 0.1475, 0.4311, 0.8405], ["Se", "4e", 0, 0.4337, 0.25], ["Se", "4e", 0, 0.9546, 0.25], ["Se", "8f", 0.0499, 0.306, 0.9361], ["Se", "8f", 0.2045, 0.0632, 0.5667], ["Se", "8f", 0.2391, 0.1936, 0.2469]], "relaxed_in": "r²SCAN+rVV10", "starting_structure": "a measured one from the Crystallography Open Database"}, "values": {"band_gap_by_CAM-B3LYP_in_eV": 4.26}, "notes_on_the_results": {"notes": ["Band gap (CAM-B3LYP): 4.26 eV, indirect, from Γ to a point near k = (0, 0.24, 0). At their nearest, the two edges' k-points lie 0.14 Å⁻¹ apart. The least direct gap is 4.33 eV, at Γ. Spin–orbit coupling, which is left out, may narrow this gap. In our tests on 202 insulators with thallium, pooled over methods from PBE and r²SCAN to hybrids and G₀W₀, it took 0.15 eV off the gap in the median, and up to 1.0. r²SCAN+rVV10's own gap is 1.52 eV, and its least direct gap is 1.61 eV. Here k is in the reciprocal axes of the conventional cell."]}, "run_times": {"this_calculation": ["CAM-B3LYP single point (32 atoms, 12 k-points): 5.4 min on 32 vCPUs (AMD EPYC).", "The DFT code, double-range-separated hybrid single point with band energies (32 atoms, 12 k-points, bands at 5 k-points): 7.5 min on 32 vCPUs (Intel Xeon).", "Together these used 6.8 vCPU-hours."]}}